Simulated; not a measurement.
{"material": "A free film of monoclinic (P2₁/c) Hf0.5Zr0.5O2 with (100) faces, 8 layers of cations thick, at its crystal's own lattice, bare", "series": ["A free film of Hf0.5Zr0.5O2 with faces that come from the fluorite cube's {100}, 8 layers of cations thick, at its crystal's own lattice, bare. What changes is the phase and its face.", "A free film of monoclinic (P2₁/c) Hf0.5Zr0.5O2 with (100) faces, at its crystal's own lattice, bare. What changes is the thickness.", "A free film of a compound in the phase monoclinic (P2₁/c) with (100) faces, 8 layers of cations thick, at its crystal's own lattice, bare. What changes is the compound."], "method": "Plane-wave PAW DFT in VASP 6.6.1, with static nuclei and a 600 eV cutoff, on a neutral periodic film of Hf8Zr8O32 with 14 Å of vacuum and a dipole correction. It was cut from the crystal's r²SCAN+rVV10 structure (indexed on a cell of 5.107, 5.209 and 5.268 Å at 90.0°, 99.2° and 90.0°), with a face of 5.209 × 5.268 Å at 90.0°. Hf and Zr fill alternate planes, which cross the film. Energies are on a 2×2 k-mesh that is shifted off Γ. Levels are on a 2×2 one with Γ, which can miss a band's edge, and so are HSE06's energies, as differences from r²SCAN+rVV10's. One-shot HSE06 is HSE06's energy and levels on r²SCAN+rVV10's orbitals, without self-consistency. There is no vibrational energy, substrate or electrode. The learned potential PET-MAD, with an electrostatic term of ours, relaxed 162 arrangements of a face on 1 cut between the layers of cations, with the inside held, and then 20 whole films. It also relaxed 4 starts made from the forms that like films take at another thickness or strain, in a smaller cell or in a like compound, or from its own with Hf and Zr exchanged. With steps from PET-MAD, r²SCAN+rVV10 relaxed 3 structures, and this is the lowest that keeps the phase. The others ended +0.11 and +0.22 eV from it. No larger cell was searched, and no other phase unless this film or a like one fell into it. Every atom was free, with no symmetry. The other functionals' values are single points on that structure and on its crystal's. By our own marks, a film keeps its phase if at most a twentieth of its middle layers' bonds break, as few are new, and as vectors they lie within 0.42 Å of the crystal's on average. A bond that moves by over 1.2 Å counts as broken.", "known_errors": ["r²SCAN+rVV10's bare surface energies, as means over Wulff shapes, against 17 measured on oxides, nearly all by calorimetry on powders: 28% off on average (our mark is 25%), and 7 are too large in size; the changes between them are 79% off (mark 50%), and 37 of 49 go the right way. This missed our marks. The measurements disagree too: monoclinic ZrO2 has 3.45 J/m² by its heat of solution (Radha et al., 2009), and 1.93 by that of adsorbing water (Drazin and Castro, 2015).", "r²SCAN+rVV10's shifts of the outer atoms, against 18 from diffraction on TiO2, Al2O3, MgO and ZnO: 64% off on average (our mark is 40%), and 12 are too large in size; 16 of 18 have the right sign. This missed our marks.", "The crystals' ionisation energies in HSE06, one-shot or self-consistent, against 9 from photoemission on oxides and GaN: 7% off on average (our mark is 10%), and 3 are too large in size; the changes between them are 71% off (mark 50%), and 24 of 27 go the right way. This missed our marks.", "A search with twice the effort, from another seed, found a lower form, by over 0.02 J/m², in 0 of 40 bare films that keep their phase. The largest gain was 0.00 J/m², or 0% of their mean surface energy.", "The records give the forms so found, but a film with no such start may have missed as much.", "In PBEsol, Quantum ESPRESSO's energies for each area differ from VASP's by 1.1% on average, in 82 of our bare films.", "On average over the 306 of our bare Hf0.5Zr0.5O2 films that had both, one-shot HSE06 differs from self-consistent HSE06 by 0.2% in the energy for each area, +0.05 eV (+0.6%) in the ionisation energy and +0.13 eV (+2.4%) in the gap."], "thickness_at_the_crystal's_density_nm": 2.02, "r²SCAN+rVV10_phase": "Of the 68 bonds that its middle has as cut, it has broken 0, and it has made 0 new. As vectors they lie 0.02 Å from the crystal's. The coordination there is 6.8. So it keeps its phase.", "energies": {"about": "The film's energy over that of its crystal, for the area of its two faces, so it's their mean.", "surface_energy_J_per_m2": {"r²SCAN+rVV10": 2.064, "r²SCAN": 1.834, "PBEsol": 1.696, "LDA": 1.918, "one-shot HSE06": 1.717, "HSE06": 1.714, "spread_as_percent_of_the_main_value": 18}, "the_compound's_usual_phase": "monoclinic (P2₁/c)", "the_film's_energy_over_that_phase's_crystal_meV_per_cation": {"r²SCAN+rVV10": 441.9, "r²SCAN": 392.7, "PBEsol": 363.1, "LDA": 410.6, "one-shot HSE06": 367.7, "HSE06": 366.9}}, "r²SCAN+rVV10_stress": {"about": "The film's stress beyond its crystal's, as the mean of its two faces. It's positive where a face would shrink, and x is along the cell's first axis.", "surface_stress_N_per_m": {"xx": 0.8, "yy": -0.52, "xy": 0.01}}, "levels_eV": {"the_top's_vacuum_over_the_bottom's": {"r²SCAN+rVV10": 0.0, "r²SCAN": 0.0, "PBEsol": 0.0, "LDA": 0.0, "HSE06": 0.0}, "about_the_edges": "Against the vacuum beside each face. The film's own edges are its last filled and first empty levels, wherever in the film they lie. The crystal's edges are those of the bulk, placed by the mean potential at the middle layers' cations, so they leave out surface states and confinement.", "the_film's_own_edges": {"r²SCAN+rVV10": {"top": {"ionisation_energy": 7.53, "electron_affinity": 3.55}, "bottom": {"ionisation_energy": 7.53, "electron_affinity": 3.54}, "gap": 3.98}, "one-shot HSE06": {"top": {"ionisation_energy": 8.27, "electron_affinity": 3.1}, "bottom": {"ionisation_energy": 8.26, "electron_affinity": 3.1}, "gap": 5.17}, "HSE06": {"top": {"ionisation_energy": 8.24, "electron_affinity": 3.2}, "bottom": {"ionisation_energy": 8.24, "electron_affinity": 3.2}, "gap": 5.04}}, "the_crystal's_edges": {"r²SCAN+rVV10": {"top": {"ionisation_energy": 7.82, "electron_affinity": 3.56}, "bottom": {"ionisation_energy": 7.82, "electron_affinity": 3.55}, "gap": 4.27}, "one-shot HSE06": {"top": {"ionisation_energy": 8.56, "electron_affinity": 3.11}, "bottom": {"ionisation_energy": 8.55, "electron_affinity": 3.1}, "gap": 5.45}, "HSE06": {"top": {"ionisation_energy": 8.56, "electron_affinity": 3.21}, "bottom": {"ionisation_energy": 8.56, "electron_affinity": 3.21}, "gap": 5.35}}}, "r²SCAN+rVV10_structure": {"about": "Coordinations are Hoppe's effective ones, with their weighted bond lengths. An anion's charge is Bader's, with its hydrogens'. A face's anions are those down to 1.2 Å under its outer layer of cations.", "space_group_within_0.05_A": "P2_1", "its_cut_leaves_two_like_faces": true, "the_crystal": {"coordination": 6.7, "bond_A": 2.134, "bader_charge_e": 2.66, "anions": ["4 O on 3 cations at 2.09 Å, -1.31 e", "4 O on 4 cations at 2.20 Å, -1.36 e"]}, "layers_of_cations_from_the_top": {"coordination": [5.2, 6.7, 6.8, 6.8, 6.8, 6.8, 6.7, 5.2], "bond_A": [2.078, 2.13, 2.135, 2.134, 2.134, 2.135, 2.13, 2.078], "bader_charge_e": [2.57, 2.65, 2.66, 2.66, 2.66, 2.66, 2.65, 2.57]}, "spacings_between_them_A": [2.204, 2.798, 2.248, 2.794, 2.248, 2.798, 2.204], "their_changes_from_the_crystal's_percent": [-2.1, 0.2, -0.1, 0.1, -0.1, 0.2, -2.1], "each_face's_anions_and_any_foreign_ones_inside": {"top": ["2 O on 2 cations at 1.97 Å, -1.21 e", "2 O on 4 cations at 2.24 Å, -1.38 e"], "bottom": ["2 O on 2 cations at 1.97 Å, -1.21 e", "2 O on 4 cations at 2.24 Å, -1.38 e"]}, "cell_A": [[5.209, 0.0, 0.0], [0.0, 5.268, 0.0], [0.0, 0.0, 33.4]], "fractional_positions": {"O": "0.8141 0.8984 0.7898; 0.6738 0.3969 0.7894; 0.2645 0.8500 0.7361; 0.2399 0.3445 0.7360; 0.7461 0.8216 0.7158; 0.7591 0.3183 0.7157; 0.1570 0.7405 0.6625; 0.3410 0.2385 0.6619; 0.8432 0.0899 0.6400; 0.6540 0.5884 0.6393; 0.2615 0.0050 0.5835; 0.2427 0.5008 0.5834; 0.7438 0.9831 0.5675; 0.7602 0.4790 0.5674; 0.1548 0.8952 0.5116; 0.3412 0.3940 0.5108; 0.8414 0.2467 0.4892; 0.6549 0.7454 0.4884; 0.2604 0.1616 0.4326; 0.2440 0.6575 0.4325; 0.7429 0.1398 0.4166; 0.7616 0.6356 0.4164; 0.1541 0.0520 0.3607; 0.3434 0.5506 0.3600; 0.8414 0.4019 0.3380; 0.6574 0.8998 0.3375; 0.2594 0.3221 0.2843; 0.2464 0.8189 0.2841; 0.7402 0.2957 0.2640; 0.7648 0.7903 0.2638; 0.1741 0.2434 0.2106; 0.3145 0.7418 0.2102", "Zr": "0.9286 0.5940 0.7603; 0.4513 0.5785 0.6929; 0.9572 0.7485 0.6092; 0.4588 0.7357 0.5418; 0.9589 0.9049 0.4582; 0.4574 0.8920 0.3908; 0.9516 0.0618 0.3071; 0.4289 0.0463 0.2397", "Hf": "0.5679 0.0941 0.7574; 0.0503 0.0779 0.6929; 0.5451 0.2488 0.6091; 0.0437 0.2355 0.5419; 0.5437 0.4051 0.4581; 0.0452 0.3918 0.3909; 0.5505 0.5625 0.3071; 0.0682 0.5461 0.2426"}}, "run_times": ["a crystal's r²SCAN+rVV10 relaxation in VASP, with steps from PET-MAD (12 atoms): 255 s on 16 vCPUs (AMD EPYC).", "a search of the faces with the learned potential PET-MAD, 2 runs (48 atoms): 121 to 219 s each on 16 vCPUs (AMD EPYC).", "a film's r²SCAN+rVV10 relaxation in VASP, with steps from PET-MAD, 3 runs (48 atoms): 691 to 983 s each on 16 vCPUs (AMD EPYC).", "relaxations with the learned potential PET-MAD (48 atoms): 27 s on 8 vCPUs (AMD EPYC).", "a film's single points in VASP, in r²SCAN+rVV10, r²SCAN, PBEsol and the LDA, with Bader's charges by critic2 (48 atoms): 1,149 s on 16 vCPUs (AMD EPYC).", "a film's one-shot HSE06 single point in VASP, after one in r²SCAN+rVV10 (48 atoms): 503 s on 16 vCPUs (Intel Xeon).", "a film's HSE06 single point in VASP, after one in r²SCAN+rVV10 (48 atoms): 4,201 s on 32 vCPUs (AMD EPYC).", "a crystal's single points in VASP, in r²SCAN+rVV10, r²SCAN, PBEsol and the LDA, with Bader's charges by critic2 (12 atoms): 189 s on 8 vCPUs (AMD EPYC).", "a crystal's one-shot HSE06 single point in VASP, after one in r²SCAN+rVV10, 2 runs (12 atoms): 116 to 210 s each on 8 vCPUs (AMD EPYC).", "a crystal's HSE06 single point in VASP, after one in r²SCAN+rVV10 (12 atoms): 523 s on 16 vCPUs (Intel Xeon).", "a crystal's single points in VASP, in r²SCAN+rVV10, r²SCAN, PBEsol and the LDA, with Bader's charges by critic2 (12 atoms): 322 s on 16 vCPUs (AMD EPYC).", "a crystal's HSE06 single point in VASP, after one in r²SCAN+rVV10 (12 atoms): 929 s on 32 vCPUs (AMD EPYC)."]}